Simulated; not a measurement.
{"formula": "IrSi3", "space_group": "P6_3mc", "property": "relaxed structure and ground state", "method": {"name": "r²SCAN0", "program": "dft", "in_general": "The crystal is relaxed with density functional theory in a plane-wave PAW code, using r²SCAN0, a hybrid of r²SCAN with a quarter of exact exchange, with spin. DFT starts from a learned potential's guess (PET-MAD or PET-OMat) where that lies near the starting structure, and from the starting structure too where the guess goes far. A few collinear magnetic orders are tried wherever a moment survives, and the relaxation keeps the starting symmetry unless such an order lowers it. All this is at 0 K, for perfectly ordered crystals, without zero-point energy, spin–orbit coupling, a Hubbard U or long-range dispersion forces. Here r²SCAN relaxes each crystal first and searches its magnetic orders. r²SCAN0 then relaxes it again on a coarser k-mesh, and its energy is corrected to the usual mesh by the change that r²SCAN shows between the two. In HSE06, where we tested it, that leaves an error of about 2 meV per atom in an insulator, and up to 20 in a metal. Where both functionals give a crystal no moments and a gap of over 0.15 eV, and r²SCAN shows that the coarser mesh displaces its structure, that is corrected in the same way."}, "notes": ["r²SCAN0 began from r²SCAN's result, and ran on a coarser k-mesh. Its energy is corrected to the usual mesh by the change that r²SCAN shows between the two, which in a metal leaves it uncertain by 5 to 20 meV per atom."], "values": {"volume_Å3_per_atom": 15.01, "density_g_per_cm3": 7.65, "formation_energy_eV_per_atom": 0.041, "band_gap_eV": 0.0, "magnetic_order": "none"}, "structure": {"cell": {"a": 4.693, "c": 6.294}, "sites": [["Ir", "2b", "1/3", "2/3", 0], ["Si", "6c", 0.1682, 0.8318, 0.3324]], "relaxed_in": "r²SCAN0", "starting_structure": "a calculated one from the Materials Project", "before_relaxation": {"space_group": "P6_3mc", "cell": {"a": 4.778, "c": 6.423}, "sites": [["Ir", "2b", "1/3", "2/3", 0], ["Si", "6c", 0.1673, 0.8327, 0.3268]]}}, "notes_on_the_results": {"notes": ["Relaxed IrSi₃: space group P6_3mc, 8 atoms in the primitive cell, 15.01 Å³ per atom, 7.65 g/cm³", "Neighbours: Ir has 9 Si (3 at 2.49 and 6 at 2.57 Å). Si has 4 Si (2 at 2.33 and 2 at 2.37 Å) and 3 Ir (1 at 2.49 and 2 at 2.57 Å).", "Formation energy: 0.041 eV per atom, from fcc Ir (space group Fm-3m) and Si (space group Fd-3m).", "Magnetism: no moments. No lower state with moments came from a search in r²SCAN, or from a start with high spins in r²SCAN0.", "r²SCAN had relaxed the crystal to 15.47 Å³ per atom.", "Band gap (r²SCAN0): none, so it is a metal."]}, "run_times": {"this_calculation": ["The learned potential PET-MAD, first guess at the structure, which DFT may not use (8 atoms): 11 s on 4 vCPUs (Intel Xeon).", "r²SCAN single point, 8 runs (8 atoms): from 4 s (108 k-points) to 10 s (384 k-points, spin-polarised, light settings) on 4 vCPUs (AMD EPYC), summing to 59 s.", "r²SCAN single point, 4 runs (16 atoms, 192 k-points, spin-polarised, light settings): 12 to 15 s each on 16 vCPUs, summing to 52 s.", "r²SCAN relaxation (8 atoms, 384 k-points, 5 steps): 10 s on 4 vCPUs (AMD EPYC).", "r²SCAN relaxation (8 atoms, 968 k-points, 5 steps): 7 s on 16 vCPUs (AMD EPYC).", "r²SCAN0 single point, 3 runs (8 atoms, 108 k-points): from 54 s to 84 s (spin-polarised) on 16 vCPUs (AMD EPYC), summing to 3.5 min.", "r²SCAN0 relaxation (8 atoms, 108 k-points, 7 steps): 3.8 min on 16 vCPUs (Intel Xeon).", "Together these used 2.3 vCPU-hours."]}}